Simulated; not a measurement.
{"formula": "C6H12CaN4O9S2", "space_group": "P-1", "property": "band gap under pressure", "method": {"name": "r²SCAN+rVV10, from cells of slightly less and more volume with the shape and atoms relaxed, at 0 K", "program": "dft", "known_error": "In our tests of r²SCAN on nine mostly stiff crystals without moments, the gap's dE/d ln V was on average 1.0 eV from the measured one and its dE/dP 7 meV per GPa, though a soft crystal's error per GPa can be many times that."}, "notes": ["Its molecules, chains or layers are only weakly bound to one another, so the modulus, and any slope per GPa, is rough.", "The remaining notes are on the crystal's structure and ground state.", "The gap in r²SCAN+rVV10 is typically 20 to 30% too narrow, by our tests."], "caution": "Some of these results are doubtful; see the notes after them.", "values": {"gap_slope_with_pressure_meV_per_GPa": -11.6, "gap_slope_with_log_volume_eV": 0.33, "least_direct_gap_slope_with_log_volume_eV": 0.33, "hydrostatic_bulk_modulus_GPa": 28.1}, "structure": {"cell": {"a": 5.866, "b": 9.164, "c": 12.787, "alpha": 76.14, "beta": 89.77, "gamma": 79.45}, "sites": [["Ca", "2i", 0.189, 0.0572, 0.2004], ["C", "2i", 0.1292, 0.4473, 0.1277], ["C", "2i", 0.2053, 0.448, 0.6478], ["C", "2i", 0.2243, 0.5802, 0.1021], ["C", "2i", 0.2929, 0.5822, 0.6253], ["C", "2i", 0.4616, 0.5308, 0.1197], ["C", "2i", 0.4659, 0.4632, 0.3797], ["O", "2i", 0.0289, 0.8608, 0.3262], ["O", "2i", 0.0785, 0.2211, 0.4497], ["O", "2i", 0.0967, 0.8114, 0.9404], ["O", "2i", 0.1009, 0.7913, 0.719], ["O", "2i", 0.1655, 0.2386, 0.9131], ["O", "2i", 0.1902, 0.8588, 0.1113], ["O", "2i", 0.2906, 0.8675, 0.5528], ["O", "2i", 0.449, 0.975, 0.3545], ["O", "2i", 0.4538, 0.974, 0.8816], ["N", "2i", 0.2948, 0.324, 0.1592], ["N", "2i", 0.3885, 0.3344, 0.6554], ["N", "2i", 0.4095, 0.6147, 0.3614], ["N", "2i", 0.4946, 0.378, 0.1524], ["H", "2i", 0.0497, 0.5639, 0.8755], ["H", "2i", 0.0296, 0.136, 0.603], ["H", "2i", 0.0312, 0.4266, 0.6586], ["H", "2i", 0.1505, 0.7676, 0.3403], ["H", "2i", 0.3364, 0.3915, 0.3966], ["H", "2i", 0.3439, 0.9065, 0.9049], ["H", "2i", 0.3732, 0.9393, 0.4217], ["H", "2i", 0.3536, 0.6949, 0.8187], ["H", "2i", 0.39, 0.2201, 0.6651], ["H", "2i", 0.3815, 0.0693, 0.8989], ["H", "2i", 0.3988, 0.4055, 0.8877], ["H", "2i", 0.4465, 0.9633, 0.6256], ["S", "2i", 0.0735, 0.7666, 0.0587], ["S", "2i", 0.1376, 0.7674, 0.6093]], "relaxed_in": "r²SCAN+rVV10", "starting_structure": "a measured one from the Crystallography Open Database"}, "ground_state": {"method": "r²SCAN+rVV10", "program": "dft", "energy_above_hull_meV_per_atom": 192, "band_gap_eV": 4.97, "magnetic_order": "none"}, "notes_on_the_results": {"notes": ["With 2% less and more volume (steps of 0.02 in ln V), and the shape and atoms relaxed, the pressure changes by +0.59 and −0.53 GPa, which is a bulk modulus of 28.1 GPa. Each 1% of volume changes a by 0.54%, b by 0.08% and c by 0.42%, and the angles too.", "The r²SCAN+rVV10 gap changes by −7 meV when squeezed and by +6 meV when stretched, so dE/d ln V is 0.33 eV and dE/dP is −11.6 meV per GPa.", "The gap stays direct, so the least direct gap has nearly the same slope.", "A slope of under 1 eV in the volume is within the method's error, so even its sign is unsure."]}, "run_times": {"this_property": ["r²SCAN+rVV10 relaxation in a fixed cell, 9 runs (68 atoms, 72 k-points): from 40 s (1 step) to 2.7 min (9 steps) on 16 vCPUs, summing to 16 min.", "r²SCAN+rVV10 single point with band energies, 3 runs (68 atoms): from 27 s to 33 s (both of those: 24 k-points, bands at 46 k-points) on 16 vCPUs, summing to 89 s.", "Together these used 4.8 vCPU-hours."]}}